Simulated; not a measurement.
{"conductor": "MoP (WC type)", "space_group": "P-6m2 (187)", "shape": "a free-standing (10-10) film whose faces are the two unlike sides of one cut, with the upper ending in P", "atoms_in_the_bare_cut's_repeat": "Mo3P3", "cover_on_the_upper_face": "O", "nominal_thickness_nm_at_r²SCAN's_lattice": 0.84, "series": ["The (10-10) films of MoP (WC type) whose faces are the two unlike sides of one cut, with the upper ending in P, with O on the upper face", "Covers on the 0.84 nm (10-10) film of MoP (WC type) whose faces are the two unlike sides of one cut, with the upper ending in P"], "about": "The ballistic conductance counts the channels that are open along the current, with the atoms at rest. It's the most that this perfect periodic structure could pass, with ideal contacts, and isn't a resistivity: a real line conducts far less once it's longer than a mean free path, and roughness can scatter its surface's states most.", "method": "Plane-wave PAW DFT in VASP, in r²SCAN, PBEsol, RPBE and PBEsol+SOC, at 450 eV, with the datasets O, P and Mo_pv, about 13 Å of vacuum and no dipole correction. The structure is r²SCAN's, and in PBEsol and RPBE it's scaled evenly to that method's own bulk volume, without being relaxed again. PBEsol+SOC adds spin–orbit coupling to PBEsol's converged potential, without further self-consistency. The self-consistent run, which gives the work function, has a Gaussian smearing of 0.06 eV, and k-points that span 60 Å or more. In its fixed potential we took the bands and their slopes at 1260 k-points in r²SCAN, on a mesh that is 2 times as fine near the Fermi level. Our own script then continued each level linearly across its cell of that mesh, found the chemical potential at 300 K, and averaged the number of open channels over the electrons' energies. The bulk's values are calculated likewise, along the same direction. The nominal thickness is that of a layer that holds the conductor's atoms at the bulk's mean volume for an atom. The adsorption energy is over the bare film and half of a molecule of O2, at 0 K and with no zero-point energy, so a negative one binds. 1 fΩ m² is 10⁻¹⁵ Ω m², and one quantum is 77.5 µS.", "structure_found_by": "It's a flat cut through the crystal. It keeps r²SCAN's bulk lattice along its plane, in the shortest repeat. PBEsol relaxed all its atoms, both as cut and from a shaken start with no symmetry. The shaken one ended no lower, to within 4 meV, so r²SCAN then relaxed the other. Longer repeats and other packings weren't searched, so it needn't be the lowest form, and a real film might reconstruct or break up. One O atom in each repeat was then set on the upper face at 6 places in turn, and the whole film was shaken and relaxed in PBEsol. Those ended up to 0.19 eV apart, and r²SCAN relaxed the lowest, in any symmetry that it nearly had and that cost it no energy. It did the same for the next that was over 0.02 eV higher, and this is the lower of the two. Other coverages, other orders and starts beneath the face weren't tried. The cover has one atom in each repeat of the bare film, or 9.7 per nm². It's perfectly ordered, so it changes the bands but scatters nothing. Its atoms lie 3.2 Å apart, in rows that are 3.2 Å apart and run at 0° to [0001] and 90° to [1-210]. r²SCAN's relaxation has 0.1 eV of smearing, and k-points that span 40 Å or more. With those it also tried a start with parallel moments and one with mixed signs. No moment of 0.1 μB stayed that lowers the cell by 3 meV, so the final runs start with no spin.", "tests": "Our sums gave free electrons' exact conductance within 1% in one, two and three dimensions, but they can miscount at a node or a small gap, usually upwards, unless the mesh there is very fine. Several metals' bulk conductances are within about 1% of those that a second code, our DFT code, gave by another method, and CoSi's and CuAl2's within 3%. A finer mesh moved most tested bulks' by at most about 1%. In seven films, of Cu, Ru, Mo, NiAl, MoP, CoSi and NbAs, a cutoff of 600 eV, 5 Å more vacuum, denser k-points or a finer mesh for the bands moved r²SCAN's conductance by at most 1.1%, its excess energy by 0.4% and its work function by 0.03 eV (0.7%). ", "lab_check": "The conductance hasn't been checked against measurements. The work functions missed our check, on 24 clean faces of ten elements, in films of 1.5 nm or more, against Derry, Kern and Worth's recommended values (as arXiv:1902.07811 quotes them). On average r²SCAN's were 0.28 eV (5.9%) off, PBEsol's 0.20 eV (4.2%) and RPBE's 0.41 eV (8.7%), mostly too low, where our mark was 5%. Their changes between faces were 38 to 43% off, against a mark of 35%, though about 89% had the right sign.", "doubts": ["Some of these results are doubtful; see the notes after them."], "results": {"r²SCAN": {"ballistic_conductance_along": {"[0001]": {"in_quanta_of_2e2_over_h_per_nm_of_width": 3.92, "per_area_of_the_cross_section_per_fOhm_m2": 0.361, "the_bulk's_per_fOhm_m2": 0.734, "over_the_bulk's": 0.492, "over_the_bare_film's": 0.483, "quanta_with_the_chemical_potential_shifted_by_eV": {"-0.2": 8.03, "-0.1": 5.76, "+0.1": 3.83, "+0.2": 4.07}, "conductivity_over_the_bulk's_if_all_states_had_one_lifetime": 0.215}, "[1-210]": {"in_quanta_of_2e2_over_h_per_nm_of_width": 5.57, "per_area_of_the_cross_section_per_fOhm_m2": 0.513, "the_bulk's_per_fOhm_m2": 0.6, "over_the_bulk's": 0.856, "over_the_bare_film's": 0.724, "quanta_with_the_chemical_potential_shifted_by_eV": {"-0.2": 5.31, "-0.1": 5.63, "+0.1": 5.63, "+0.2": 5.58}, "conductivity_over_the_bulk's_if_all_states_had_one_lifetime": 0.573}}, "density_of_states_at_the_chemical_potential_per_eV_and_atom_of_the_conductor": 0.438, "the_bulk's_density_of_states": 0.369, "mean_of_the_two_faces'_work_functions_eV": 5.56, "adsorption_energy_eV_per_atom": -2.09}, "PBEsol": {"lengths_scaled_by": 0.993, "ballistic_conductance_along": {"[0001]": {"in_quanta_of_2e2_over_h_per_nm_of_width": 4.32, "per_area_of_the_cross_section_per_fOhm_m2": 0.401, "the_bulk's_per_fOhm_m2": 0.758, "over_the_bulk's": 0.528, "over_the_bare_film's": 0.498, "quanta_with_the_chemical_potential_shifted_by_eV": {"-0.2": 8.43, "-0.1": 6.41, "+0.1": 4.25, "+0.2": 4.2}, "conductivity_over_the_bulk's_if_all_states_had_one_lifetime": 0.247}, "[1-210]": {"in_quanta_of_2e2_over_h_per_nm_of_width": 5.84, "per_area_of_the_cross_section_per_fOhm_m2": 0.542, "the_bulk's_per_fOhm_m2": 0.628, "over_the_bulk's": 0.864, "over_the_bare_film's": 0.735, "quanta_with_the_chemical_potential_shifted_by_eV": {"-0.2": 5.72, "-0.1": 5.98, "+0.1": 6.04, "+0.2": 5.76}, "conductivity_over_the_bulk's_if_all_states_had_one_lifetime": 0.589}}, "density_of_states_at_the_chemical_potential_per_eV_and_atom_of_the_conductor": 0.457, "the_bulk's_density_of_states": 0.384, "mean_of_the_two_faces'_work_functions_eV": 5.6, "adsorption_energy_eV_per_atom": -2.09}, "RPBE": {"lengths_scaled_by": 1.0061, "ballistic_conductance_along": {"[0001]": {"in_quanta_of_2e2_over_h_per_nm_of_width": 4.07, "per_area_of_the_cross_section_per_fOhm_m2": 0.373, "the_bulk's_per_fOhm_m2": 0.737, "over_the_bulk's": 0.506, "over_the_bare_film's": 0.493, "quanta_with_the_chemical_potential_shifted_by_eV": {"-0.2": 8.18, "-0.1": 6.26, "+0.1": 4.01, "+0.2": 4.22}, "conductivity_over_the_bulk's_if_all_states_had_one_lifetime": 0.227}, "[1-210]": {"in_quanta_of_2e2_over_h_per_nm_of_width": 5.65, "per_area_of_the_cross_section_per_fOhm_m2": 0.518, "the_bulk's_per_fOhm_m2": 0.604, "over_the_bulk's": 0.857, "over_the_bare_film's": 0.735, "quanta_with_the_chemical_potential_shifted_by_eV": {"-0.2": 5.34, "-0.1": 5.76, "+0.1": 5.77, "+0.2": 5.66}, "conductivity_over_the_bulk's_if_all_states_had_one_lifetime": 0.58}}, "density_of_states_at_the_chemical_potential_per_eV_and_atom_of_the_conductor": 0.488, "the_bulk's_density_of_states": 0.408, "mean_of_the_two_faces'_work_functions_eV": 5.37, "adsorption_energy_eV_per_atom": -1.72}, "PBEsol+SOC": {"lengths_scaled_by": 0.993, "ballistic_conductance_along": {"[0001]": {"in_quanta_of_2e2_over_h_per_nm_of_width": 4.38, "per_area_of_the_cross_section_per_fOhm_m2": 0.406, "the_bulk's_per_fOhm_m2": 0.757, "over_the_bulk's": 0.536, "over_the_bare_film's": 0.506, "quanta_with_the_chemical_potential_shifted_by_eV": {"-0.2": 8.37, "-0.1": 6.37, "+0.1": 4.23, "+0.2": 4.18}, "conductivity_over_the_bulk's_if_all_states_had_one_lifetime": 0.249}, "[1-210]": {"in_quanta_of_2e2_over_h_per_nm_of_width": 5.84, "per_area_of_the_cross_section_per_fOhm_m2": 0.542, "the_bulk's_per_fOhm_m2": 0.627, "over_the_bulk's": 0.864, "over_the_bare_film's": 0.74, "quanta_with_the_chemical_potential_shifted_by_eV": {"-0.2": 5.65, "-0.1": 5.97, "+0.1": 6.01, "+0.2": 5.74}, "conductivity_over_the_bulk's_if_all_states_had_one_lifetime": 0.581}}, "density_of_states_at_the_chemical_potential_per_eV_and_atom_of_the_conductor": 0.466, "the_bulk's_density_of_states": 0.385}}, "agreement_on_the_conductance_per_area": {"[0001]": {"range_across_methods_as_percent_of_their_mean": 12, "it_is": "below the bulk's in every method"}, "[1-210]": {"range_across_methods_as_percent_of_their_mean": 6, "it_is": "below the bulk's in every method"}}, "inside_the_film": {"about": "In r²SCAN. The shares of the conductance along [0001] weigh each state by its projections on the atoms' spheres, which favour d orbitals.", "layers": 6, "spacings_of_the_top_layers_in_the_bulk_and_here_A": [[0.934, 0.938], [1.868, 1.857], [0.934, 0.962]], "the_cover": {"atoms_per_nm2": 9.7, "height_over_the_conductor's_highest_atom_A": 1.17, "bonds_within_1.25_times_its_shortest_A": {"P": [1.54]}, "percent_of_the_conductance": 1.4}, "percent_of_the_conductance_by_layer_from_the_top": [["P", 0.7], ["Mo", 19.6], ["P", 1.2], ["Mo", 17.6], ["P", 3.0], ["Mo", 56.6]]}, "structure_in_r²SCAN": {"repeat_A": [[3.1801, 0.0, 0.0], [0.0, 3.2359, 0.0]], "currents'_directions": {"[0001]": [1.0, 0.0, 0.0], "[1-210]": [0.0, -1.0, 0.0]}, "atoms_A": [["Mo", 3.298, -0.134, 7.632], ["P", 1.707, -1.751, 8.289], ["Mo", 3.299, -1.751, 10.187], ["P", 1.711, -0.142, 11.149], ["Mo", 3.302, -0.088, 13.006], ["P", 1.766, -1.716, 13.944], ["O", -0.741, 0.778, 15.111]]}, "notes_on_the_results": {"doubts": ["In RPBE the conductance changes by over half within 0.1 eV of the chemical potential, so a small error in the levels would move it much."]}, "run_times": ["r²SCAN relaxation of a bulk crystal, in VASP, 2 runs (2 atoms): 23 to 80 s each on 16 vCPUs (AMD EPYC).", "r²SCAN bands of a bulk crystal, in VASP (2 atoms): 307 s on 16 vCPUs (AMD EPYC).", "PBEsol relaxation of a bulk crystal, in VASP, 2 runs (2 atoms): 12 to 25 s each on 16 vCPUs (AMD EPYC).", "PBEsol bands of a bulk crystal, in VASP (2 atoms): 85 s on 16 vCPUs (Intel Xeon).", "RPBE relaxation of a bulk crystal, in VASP, 2 runs (2 atoms): 9 to 28 s each on 16 vCPUs (AMD EPYC).", "RPBE bands of a bulk crystal, in VASP (2 atoms): 112 s on 16 vCPUs (AMD EPYC).", "PBEsol bands with spin–orbit coupling of a bulk crystal, in VASP (2 atoms): 344 s on 16 vCPUs (AMD EPYC).", "PBEsol relaxation of a film, in VASP, 10 runs (6 to 7 atoms): 64 to 898 s each on 16 vCPUs (AMD EPYC, Intel Xeon).", "r²SCAN relaxation of a film, in VASP, 3 runs (6 to 7 atoms): 320 to 958 s each on 16 vCPUs (AMD EPYC).", "r²SCAN single point of a film, in VASP, 7 runs (6 to 7 atoms): 205 to 1,172 s each on 16 vCPUs (AMD EPYC, Intel Xeon).", "r²SCAN bands of a film, in VASP, 2 runs (6 to 7 atoms): 464 to 2,614 s each on 16 vCPUs (Intel Xeon).", "r²SCAN single point of a bulk crystal, in VASP (2 atoms): 281 s on 16 vCPUs (Intel Xeon).", "PBEsol bands of a film, in VASP, 2 runs (6 to 7 atoms): 247 to 1,924 s each on 16 vCPUs (AMD EPYC).", "PBEsol single point of a bulk crystal, in VASP (2 atoms): 63 s on 16 vCPUs (Intel Xeon).", "RPBE bands of a film, in VASP, 2 runs (6 to 7 atoms): 253 to 842 s each on 16 vCPUs (AMD EPYC).", "RPBE single point of a bulk crystal, in VASP (2 atoms): 49 s on 16 vCPUs (Intel Xeon).", "PBEsol bands with spin–orbit coupling of a film, in VASP, 2 runs (6 to 7 atoms): 923 to 7,966 s each on 16 vCPUs (AMD EPYC, Intel Xeon).", "r²SCAN relaxation of a molecule, in VASP, 2 runs (2 atoms): 24 to 63 s each on 16 vCPUs (AMD EPYC).", "r²SCAN single point of a molecule, in VASP (2 atoms): 34 s on 16 vCPUs (AMD EPYC).", "PBEsol single point of a film, in VASP (6 atoms): 73 s on 16 vCPUs (Intel Xeon).", "PBEsol relaxation of a molecule, in VASP, 2 runs (2 atoms): 14 to 30 s each on 16 vCPUs (AMD EPYC).", "PBEsol single point of a molecule, in VASP (2 atoms): 14 s on 16 vCPUs (AMD EPYC).", "RPBE single point of a film, in VASP (6 atoms): 118 s on 16 vCPUs (AMD EPYC).", "RPBE relaxation of a molecule, in VASP, 2 runs (2 atoms): 17 to 28 s each on 16 vCPUs (AMD EPYC).", "RPBE single point of a molecule, in VASP (2 atoms): 13 s on 16 vCPUs (AMD EPYC)."]}